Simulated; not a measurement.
{"formula": "SrCaZnSbAs", "space_group": "Cmc2_1", "property": "spin–orbit splittings at the band edges", "method": {"name": "r²SCAN with spin–orbit coupling", "program": "dft", "known_error": "In our tests on 11 semiconductors with no atom heavier than tellurium, r²SCAN's split-off energies were typically 5% under the measured ones (in Carrier and Wei, arXiv:cond-mat/0403409), while its gaps are usually too narrow, and its spin splittings have had only one test against measurement (Sakano et al., arXiv:1205.3005)."}, "notes": ["The bands, and so the gap, were made self-consistent with spin–orbit coupling, with no atom moved.", "Coordinates of k are in the reciprocal axes of the conventional cell."], "caution": "Some of these results are doubtful; see the notes after them.", "structure": {"cell": {"a": 4.333, "b": 17.938, "c": 7.208}, "sites": [["Sr", "4a", 0, 0.01, 0], ["Ca", "4a", 0, 0.1939, 0.2448], ["Zn", "4a", 0, 0.3647, 0.0733], ["Sb", "4a", 0, 0.1705, 0.7556], ["As", "4a", 0, 0.4222, 0.7699]], "relaxed_in": "r²SCAN+rVV10", "starting_structure": "a calculated one from the Open Quantum Materials Database"}, "values": {"r²SCAN_gap_without_the_coupling_eV": 0.43, "r²SCAN_gap_with_the_coupling_eV": 0.37, "valence_top_at": "near k = (0.01, 0.01, 0)", "conduction_bottom_at": "near k = (0.47, 0.03, 0)", "valence_spin_splitting_meV": 17, "valence_spin_splitting_coefficient_α_eV_Å": 0.85, "conduction_spin_splitting_meV": 3}, "ground_state": {"method": "r²SCAN+rVV10", "program": "dft", "energy_above_hull_meV_per_atom": 55, "magnetic_order": "none"}, "notes_on_the_results": {"notes": ["r²SCAN's gap with the coupling, 0.37 eV, is well under HSE06's with spin–orbit coupling, 0.63, which can make the spin splittings many times too large.", "Without the coupling, the valence edge at Γ has three levels within 700 meV. With it, the second pair of levels there lies 437 meV lower than the first, and the third 835 meV lower. The closest fit to one threefold level has a split-off energy of 377 meV. That doesn't count as a value, since levels so far apart may be unrelated, and fit by chance.", "Without the coupling, the conduction edge isn't a threefold level that lies clear of the other bands, so it gets no split-off energy.", "Spins at the valence edge: the band's two branches lie 17 meV apart. The edge lies 0.010 Å⁻¹ from Γ, where time reversal makes them meet, and 4.4 meV higher than the band there. Near Γ they part by 2αk, with a linear coefficient α of 0.85 eV Å along [1 0 0] and next to nothing across it. The spins keep mostly to one axis, along [0 1 0]. Their component along it makes up 100% of their squared length, with each direction of k weighted by its splitting squared. Rashba's pattern makes up 44% of the spins' squared length, with the same weights.", "Spins at the conduction edge: the band's two branches lie 3.0 meV apart. The edge lies 0.171 Å⁻¹ from the zone-boundary point k = (0.5, 0.5, 0), where time reversal makes them meet, and 53 meV lower than the band there. That is more than the splitting, so the edge has been moved by something else, and no linear coefficient describes it. Close to that point the band's branches part by 2αk, with α of 0.10 eV Å roughly along [1 0 0] and next to nothing across it, which doesn't count as the edge's.", "The remaining notes are on the crystal's structure and ground state.", "The crystal's relaxation moved far from the starting structure.", "In r²SCAN+rVV10, a gap as narrow as this crystal's is often half the real one, or less."]}, "run_times": {"this_property": ["r²SCAN single point, 2 runs (10 atoms): 24 s (36 k-points) and 46 s (160 k-points) on 4 vCPUs (Intel Xeon).", "r²SCAN single point with band energies (10 atoms, 120 k-points, bands at 118 k-points): 34 s on 16 vCPUs (Intel Xeon).", "r²SCAN single point with band energies, 2 runs (10 atoms, 120 k-points): 32 s (bands at 24 k-points) and 32 s (bands at 27 k-points) on 4 vCPUs (Intel Xeon).", "r²SCAN+SOC single point with band energies (10 atoms, 60 k-points, with a search for the band edges over many further k-points): 74 s on 16 vCPUs (Intel Xeon).", "Together these used 38 vCPU-minutes."]}}